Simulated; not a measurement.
{"step": "CHOH* → COH* + H*", "face": "CoSi₂(110)", "about": "Part of a network of reactions for the thermal atomic layer deposition of CoSi2 on itself. The slab was cut from the crystal at rev-vdW-DF2's lattice (a = 5.349 Å), and is 7.6 Å thick, with its lowest 60% of atoms held and Co and Si outermost. In rev-vdW-DF2 its surface energy is 16% above that of the lowest face that was tried, (111), at chemical potentials midway between those of the film's equilibria with its two neighbouring solids. In rev-vdW-DF2's tests of this slab with Cl, CO and an adatom, a finer k-mesh than the energies' moved an energy of adsorption by up to 0.03 eV (1.8%), a wider cell (where the site was the same) by 0.02 eV (1.3%), and more held layers by 0.03 eV (1.8%), where the percentages are of those energies' mean size.", "method": "Plane-wave PAW DFT in our DFT code. rev-vdW-DF2 made the structures and vibrations, from starts that learned potentials proposed, and r²SCAN+rVV10, optB88-vdW and RPBE are single points on those structures. optB88-vdW is close kin to rev-vdW-DF2, so their agreement shows little, and RPBE has no dispersion, so it binds large fragments too weakly. A star marks what is adsorbed. Each fragment is alone in its cell on a clean face, where a film that grows is crowded and rough. Energies are electronic, with no zero-point energy unless they say so. The slab is Co30Si60, with its lowest 54 atoms held, in a cell of 1.21 nm² by 22.5 Å, with a dipole correction. Its k-mesh is 2×2 shifted for structures and 3×3 shifted for energies, which are extrapolated from a Gaussian smearing of 0.2 eV. Each energy had a search for lower electronic states. rev-vdW-DF2's also tested for a magnet, and the other methods have spin only where it found one. Wavenumbers are with the slab held still, so by the reduced mass the stretch of a bond to one of its atoms is too low, by up to about half where that atom is much the lighter. Reactants and products are each at their lowest found, and apart, from runs that aren't among those timed here. Atoms count as bonded within 1.22 times the sum of their covalent radii plus 0.1 Å, and hollows of different stacking aren't told apart.", "search": "The learned potential PET-MAD began 18 scans and 40 guesses with the bonds half made, and refined the lowest, which it also tried at 24 other places. Another learned potential climbed from 32 copies of the lowest tops. DFT tried 2 of the lowest paths, and a lower one may exist. Moves between sites and conformers are taken to be faster than the step. One calculator jumped between all these structures, which is the likely cause of any warning on its trajectory's energy.", "known_errors": ["Against 15 barriers of small molecules on Ru, Rh, Ir and NiAl, derived from measurements (three are those of functionals that match molecular beams, one of them RPBE), the mean absolute error was 0.41 eV (46% of the mean size) in rev-vdW-DF2, 0.50 (55%) in r²SCAN+rVV10, 0.35 (39%) in optB88-vdW and 0.16 (18%) in RPBE. On average rev-vdW-DF2 put the 7 from the gas 0.56 eV (77%) too low, the 5 splittings on the surface 0.29 eV (31%) too low and the 3 recombinations 0.28 eV (22%) too high. In rev-vdW-DF2, 29 differences between them of over 0.2 eV (0.87 on average) were 58% off, and 86% had the right sign. So rev-vdW-DF2 missed our pass mark (0.2 eV and 25%, with differences under 50% off and 85% right in sign). RPBE met it. Trends between faces are barely tested. No measured case had a halogen, a precursor or a large ligand, or was on Mo or a silicide.", "A random 162 steps were searched again on PET-MAD alone, about three times as hard and from another seed. In rev-vdW-DF2 its top was over 0.1 eV lower (about 14% of a typical barrier) in 24, and that much higher in 11. Only 10 of the lower ones were converged saddles that lead to the products, and those were at most 0.5 eV lower.", "As a test of the program alone, VASP made r²SCAN+rVV10 single points on the same structures for 1099 steps of smaller fragments without spin. Its barriers differed from our DFT code's by a mean 0.004 eV (0.6% of their mean size), and by at most 0.03."], "outcome": "The top is a saddle that was converged on DFT's forces, with a negative curvature along its mode. DFT relaxations from its two sides gave the structures before and after it. Those could stop at 0.05 eV/Å, so either may be a shelf and no true minimum.", "top_above_the_reactants_eV": {"rev-vdW-DF2": 1.02, "r²SCAN+rVV10": 1.02, "optB88-vdW": 1.08, "RPBE": 1.07, "range": "0.06 eV, 6% of their mean size (0.06 eV without RPBE)"}, "reaction_energy_eV": {"rev-vdW-DF2": 0.44, "r²SCAN+rVV10": 0.25, "optB88-vdW": 0.51, "RPBE": 0.47, "range": "0.26 eV, 62% of their mean size (0.26 eV without RPBE)", "signs": "agree"}, "rates": {"about": "By transition-state theory, at kT/h over the highest in free energy of the top and the two sides, with no tunnelling, diffusion or count of equivalent paths. Where two fragments meet, a constant is per site, and is to be multiplied by both coverages. The adsorbate's atoms vibrate harmonically on a rigid slab, with imaginary modes and those under 50 cm⁻¹ raised to that, which understates the entropy of what is loosely bound.", "°C": [200, 300, 400], "forward": {"rev-vdW-DF2_zero_point_change_to_the_top_eV": -0.13, "rev-vdW-DF2_prefactor_over_the_top_at_300_°C_per_s": "7.8e+12", "log10_rate_constant_per_s": {"rev-vdW-DF2": [3.4, 5.1, 6.3], "r²SCAN+rVV10": [3.4, 5.1, 6.3], "optB88-vdW": [2.7, 4.5, 5.8], "RPBE": [2.9, 4.7, 5.9], "range": [0.7, 0.6, 0.5], "range_without_RPBE": [0.7, 0.6, 0.5]}}, "backward": {"rev-vdW-DF2_zero_point_change_to_the_top_eV": -0.01, "rev-vdW-DF2_prefactor_over_the_top_at_300_°C_per_s": "5.8e+12", "log10_rate_constant_per_s": {"rev-vdW-DF2": [6.6, 7.7, 8.5], "r²SCAN+rVV10": [4.6, 6.1, 7.1], "optB88-vdW": [6.7, 7.8, 8.6], "RPBE": [6.4, 7.5, 8.3], "range": [2.1, 1.7, 1.5], "range_without_RPBE": [2.1, 1.7, 1.5]}}}, "in_rev-vdW-DF2": {"apart": {"CHOH*": "C to 2 Si", "COH*": "C to 2 Co and 2 Si", "H*": "H to 1 Co and 1 Si"}, "along_the_path": {"before": {"eV_against_the_top_on_the_structures_mesh": -0.84, "parting_C1–H2_Å": 1.1, "bonded": "C to 1 Co and 1 Si"}, "top": {"eV_against_the_top_on_the_structures_mesh": 0.0, "parting_C1–H2_Å": 1.63, "bonded": "C to 1 Co and 1 Si; H to 1 Co"}, "after": {"eV_against_the_top_on_the_structures_mesh": -0.37, "parting_C1–H2_Å": 2.64, "bonded": "C to 1 Co and 1 Si; H to 1 Co and 1 Si"}}, "at_the_top": {"bonds_to_the_slab_Å": {"C1–Co(s)": [1.79], "C1–Si(s)": [1.91], "H2–Co(s)": [1.52]}, "own_bonds_Å": {"C1–O3": 1.32, "O3–H4": 0.98}, "bader_charge_e": -0.66, "bader_charges_e": {"C1": -0.11, "H2": -0.05, "O3": -1.08, "H4": 0.58}, "work_function_eV": {"clean": 5.09, "with_it": 4.74}, "d_band_centre_of_the_bonded_atoms_when_clean_eV": -1.17, "largest_move_of_a_slab_atom_Å": 0.23, "wavenumbers_cm-1": "656i 90 198 306 393 471 529 553 1199 1323 1895 3510", "structure_Å": "C1 0.00 0.00 1.33; H2 1.25 0.99 1.67; O3 -0.63 0.05 2.48; H4 -1.08 -0.81 2.66; Co(s) 0.90 1.05 0.19; Si(s) 0.32 -1.40 0.06"}}, "run_times": ["a search for a fragment's poses with the learned potential PET-MAD (94 atoms): 421 s on 16 vCPUs (Intel Xeon).", "a search for a step's saddles with the learned potential PET-MAD (94 atoms): 1,293 s on 16 vCPUs (Intel Xeon).", "rev-vdW-DF2 search for a saddle and its ends in our DFT code, with the learned potential PET-MAD choosing the steps (94 atoms): 503 s on 16 vCPUs (Intel Xeon).", "rev-vdW-DF2 relaxation of a slab in our DFT code (90 atoms): 25 s on 16 vCPUs (AMD EPYC).", "rev-vdW-DF2 single point on a slab in our DFT code, with a search for lower electronic states, 3 runs (90 to 94 atoms): 28 to 527 s each on 16 vCPUs (AMD EPYC, Intel Xeon).", "r²SCAN+rVV10 single point on a slab in our DFT code, with a search for lower electronic states, 2 runs (90 to 94 atoms): 198 to 234 s each on 16 vCPUs (Intel Xeon).", "optB88-vdW single point on a slab in our DFT code, with a search for lower electronic states, 2 runs (90 to 94 atoms): 46 to 92 s each on 16 vCPUs (Intel Xeon).", "RPBE single point on a slab in our DFT code, with a search for lower electronic states, 2 runs (90 to 94 atoms): 50 to 63 s each on 16 vCPUs (Intel Xeon).", "searches for saddles and their ends with a learned potential, and not DFT (94 atoms): 24 s on one shared H100.", "rev-vdW-DF2 force constants of an adsorbate by finite differences in our DFT code (94 atoms): 375 s on 16 vCPUs (AMD EPYC)."]}